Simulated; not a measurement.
{"formula": "Ag2SnSe2S", "space_group": "Cmc2_1", "property": "effective masses", "method": {"name": "r²SCAN+rVV10 without spin–orbit coupling or phonons, as the bare bands' conductivity masses, averaged over each edge's carriers at 300 K", "program": "The DFT code and BoltzTraP2 26.3.1"}, "notes": ["A carrier's mass is the harmonic mean over directions.", "The distance to the next band is the least at one k-point, among the states within 0.1 eV of the edge.", "Coordinates of k are in the reciprocal axes of the conventional cell.", "The remaining notes are on the crystal's structure and ground state.", "The ground state's two gaps alone don't show whether spin–orbit coupling has inverted the bands.", "r²SCAN+rVV10 puts Cu's and Ag's filled d levels too high, so such a compound's gap is typically 0.6 to 1.1 eV too narrow, and can close."], "caution": "Some of these results are doubtful; see the notes after them.", "values": {"electron_mass_mₑ": 0.083, "electron_masses_by_direction_mₑ": {"along c": 0.063, "along b": 0.084, "along a": 0.12}, "electron_density_of_states_mass_mₑ": 0.075, "effective_density_of_conduction_states_at_300_K_per_cm3": 5.2e+17, "conduction_bottom_at": "Γ", "distance_to_the_next_conduction_band_eV": 1.12, "hole_mass_mₑ": 1.4, "hole_masses_by_direction_mₑ": {"along a": 1.2, "along c": 1.2, "along b": 2.3}, "hole_density_of_states_mass_mₑ": 2.1, "effective_density_of_valence_states_at_300_K_per_cm3": 7.4e+19, "valence_top_at": "zone-boundary point k = (1, 0, 0)", "distance_to_the_next_valence_band_eV": 0.02}, "structure": {"cell": {"a": 12.493, "b": 7.324, "c": 6.826}, "sites": [["Ag", "8b", 0.1465, 0.1598, 0], ["Sn", "4a", 0, 0.3315, 0.4779], ["Se", "8b", 0.1699, 0.178, 0.3801], ["S", "4a", 0, 0.3517, 0.8466]], "relaxed_in": "r²SCAN+rVV10", "starting_structure": "a calculated one from the Alexandria database"}, "ground_state": {"method": "r²SCAN+rVV10", "program": "dft", "energy_above_hull_meV_per_atom": 39, "magnetic_order": "none"}, "notes_on_the_results": {"notes": ["The gap of these bands, 0.23 eV, is well under HSE06's with spin–orbit coupling, 0.80, so a light band's mass is probably too light."], "on_the_method": {"known_error": "These bands' gap is far from HSE06's, which our tests don't cover, and a light band's mass can then be off by a factor of two or more."}}, "run_times": {"this_property": ["r²SCAN+rVV10 single point with band energies, 6 runs (12 atoms, 72 k-points): from 17 s (bands at 39 k-points) to 33 s (bands at 320 k-points) on 16 vCPUs (AMD EPYC), summing to 2.7 min.", "r²SCAN+rVV10 single point with band energies (12 atoms, 72 k-points, bands at 1 k-point): 14 s on 4 vCPUs (AMD EPYC).", "BoltzTraP2, band interpolation and Boltzmann transport (12 atoms, 4 bands, 541 irreducible k-points): 19 s on 4 vCPUs (AMD EPYC).", "Together these used 45 vCPU-minutes."]}}